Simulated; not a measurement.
{"formula": "Ca2MgIn6", "space_group": "P6/mmm", "property": "electric field gradients and quadrupole couplings", "method": {"name": "r²SCAN", "program": "dft", "known_error": "In our tests on 74 crystals, 83 quadrupole couplings of various elements lay typically 10% from the measured ones, and within 25% four times in five, though small ones can be far off."}, "notes": ["The gradients are for atoms at rest. Vzz is the tensor's principal value of largest size. A coupling is the size of eQVzz/h, for the isotope's tabulated quadrupole moment Q (Stone, IAEA, INDC(NDS)-0833, 2021).", "Spin–orbit coupling is left out, which can move the gradients at and beside In. In our tests it moved some heavy elements' by next to nothing, and Bi's in Bi₂Se₃ by over half."], "caution": "Some of these results are doubtful; see the notes after them.", "values": {"sites": {"Ca": {"Vzz_1e21_V_per_m2": 0.08, "asymmetry": 0.0, "isotope": "43Ca", "quadrupole_coupling_size_MHz": 0.081, "highest_NQR_line_MHz": 0.017}, "Mg": {"Vzz_1e21_V_per_m2": -0.25, "asymmetry": 0.0, "isotope": "25Mg", "quadrupole_coupling_size_MHz": 1.18, "highest_NQR_line_MHz": 0.355}, "In": {"Vzz_1e21_V_per_m2": 8.48, "asymmetry": 0.88, "Vzz_axis": "along c", "isotope": "115In", "quadrupole_coupling_size_MHz": 158, "highest_NQR_line_MHz": 24.6}}}, "structure": {"cell": {"a": 8.735, "c": 3.527}, "sites": [["Ca", "2c", "1/3", "2/3", 0], ["Mg", "1a", 0, 0, 0], ["In", "6k", 0.3295, 0, 0.5]], "relaxed_in": "r²SCAN", "starting_structure": "a calculated one from the Alexandria database"}, "ground_state": {"method": "r²SCAN", "program": "dft", "energy_above_hull_meV_per_atom": 93, "magnetic_order": "none"}, "notes_on_the_results": {"notes": ["By Löwdin's projections, In's p orbital along the axis of Vzz holds 0.70 electrons, and the two across it 0.79 each on average. These counts move charge from anions to cations, so they compare only between sites with like neighbours, and to about 0.03 electron. In our tests an imbalance of under 0.2 electron followed the gradient poorly.", "At Ca and Mg, a coarser mesh of k-points may change the gradient by up to a quarter, or by 0.04 × 10²¹ V/m² where it is small.", "Where the asymmetry is near 1, Vzz's sign and axis say little."]}, "run_times": {"this_property": ["r²SCAN single point with electric field gradients (9 atoms, 2,300 k-points): 8 s on 16 vCPUs (AMD EPYC).", "r²SCAN single point with electric field gradients (9 atoms, 1,152 k-points): 36 s on 4 vCPUs (Intel Xeon).", "r²SCAN single point (9 atoms, 504 k-points): 30 s on 4 vCPUs (Intel Xeon).", "Together these used 6.5 vCPU-minutes."]}}